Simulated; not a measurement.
{"formula": "Cr3Nb(PO4)6", "space_group": "R3", "property": "relaxed structure and formation energy", "method": {"name": "r²SCAN+U (U = 1 eV on Cr)", "program": "dft", "known_error": "On oxides and halides with a U in our tests, it missed measured formation enthalpies by 0.03 eV per atom and volumes by 1% on average. Its competing phases and elements may have used any of our builds. Put on one zero, their energies agreed within 0.13 meV per atom in nine of ten, but about one magnetic run in fifty ended in another state."}, "notes": ["The hull is built from a list of measured and predicted phases of these elements, in the same method. Most of those were relaxed by a learned potential and then loosely by DFT, which in a few left the potential's cell as it was.", "The energies of the metals with a U, and of O₂, F₂ and Cl₂, each have a shift that is fitted to measured formation enthalpies.", "A label such as Cr1 counts that element's sites, in the structure's order.", "The formation energy is relative to Cr's fitted energy, bcc Nb, black P (measured enthalpies usually start from red P or else from white P, which lies higher) and O₂'s fitted energy.", "r²SCAN+U can choose the wrong magnetic order, or give one to a crystal that really has none."], "caution": "Some of these results are doubtful; see the notes after them.", "structure": {"cell": {"a": 8.313, "c": 21.747}, "sites": [["Cr", "3a", 0, 0, 0], ["Cr", "3a", 0, 0, 0.2137], ["Cr", "3a", 0, 0, 0.5041], ["Nb", "3a", 0, 0, 0.721], ["P", "9b", 0.0061, 0.2879, 0.6067], ["P", "9b", 0.011, 0.7287, 0.1105], ["O", "9b", -0.0135, 0.7996, 0.7703], ["O", "9b", 0.018, 0.8232, 0.0494], ["O", "9b", 0.0641, 0.2142, 0.2612], ["O", "9b", 0.0753, 0.2112, 0.5558], ["O", "9b", 0.1479, 0.4716, 0.3338], ["O", "9b", 0.1546, 0.4919, 0.6144], ["O", "9b", 0.1928, 0.7322, 0.8292], ["O", "9b", 0.2028, 0.7545, 0.123]], "relaxed_in": "r²SCAN+U (U = 1 eV on Cr)", "before_relaxation": {"source": "a calculated one from the Alexandria database", "space_group": "R3", "cell": {"a": 8.613, "c": 21.933}, "sites": [["Cr", "3a", 0, 0, 0], ["Cr", "3a", 0, 0, 0.2148], ["Cr", "3a", 0, 0, 0.5007], ["Nb", "3a", 0, 0, 0.7192], ["P", "9b", 0.0038, 0.2892, 0.6065], ["P", "9b", 0.0088, 0.7253, 0.1086], ["O", "9b", 0.0101, 0.8152, 0.7687], ["O", "9b", 0.0191, 0.8245, 0.0495], ["O", "9b", 0.0354, 0.199, 0.2675], ["O", "9b", 0.0409, 0.206, 0.5509], ["O", "9b", 0.1526, 0.4732, 0.3315], ["O", "9b", 0.1611, 0.4829, 0.612], ["O", "9b", 0.1687, 0.7034, 0.8321], ["O", "9b", 0.1853, 0.7258, 0.1163]]}}, "values": {"formation_energy_eV_per_atom": -2.331, "energy_above_hull_meV_per_atom": 55, "band_gap_eV": 0.05, "gap_is_direct": true, "least_direct_gap_eV": 0.05, "density_g_per_cm3": 3.13, "volume_Å3_per_atom": 12.76, "magnetic_order": "ferromagnetic", "kind_of_order_is_decided_in_this_method": true, "net_moment_μB_per_formula_unit": 5.0, "dimensions_of_bonding": 3, "is_polar": true, "nearest_neighbours_Å": {"P–O": 1.52, "Cr–O": 1.86, "Nb–O": 1.94}, "neighbours": {"Cr1 and Cr2": "6 O at 1.86 to 1.89 Å [CrO₆ octahedron, angles 87 to 95°]", "Cr3": "6 O (3 at 1.89 and 3 at 1.91 Å) [CrO₆ octahedron]", "Nb": "6 O (3 at 1.94 and 3 at 1.97 Å) [NbO₆ octahedron, angles 86 to 93°]", "P1 and P2": "4 O at 1.52 to 1.54 Å", "O1 and O5": "1 P at 1.54 Å and 1 Nb at 1.94 to 1.97 Å (P–O–Nb 146 to 157°)", "O2, O3, O4, O6, O7 and O8": "1 P at 1.52 to 1.53 Å and 1 Cr at 1.86 to 1.91 Å (P–O–Cr 141 to 154°)"}, "lowest_mixture_of_other_formulas": [{"formula": "Cr2P4O13", "space_group": "P2_1/c", "share_of_atoms": 0.372, "formation_energy_eV_per_atom": -2.445, "structure_is_from": "the Materials Project"}, {"formula": "CrNb3(PO4)6", "space_group": "R3", "share_of_atoms": 0.333, "formation_energy_eV_per_atom": -2.681, "structure_is_from": "the Materials Project"}, {"formula": "CrPO4", "space_group": "Imma", "share_of_atoms": 0.235, "formation_energy_eV_per_atom": -2.47, "structure_is_from": "the Materials Project"}, {"formula": "O2", "share_of_atoms": 0.059}], "energy_above_that_mixture_meV_per_atom": 55}, "notes_on_the_results": {"notes": ["DFT reaches this structure both by itself and after a learned potential has taken the relaxation's first steps. No distortion of lower symmetry was looked for, except any that an order of spins or orbitals brings, so the crystal may be unstable against one.", "Through its 6 O, each Cr shares corners with 6 P. Through its 6 O, Nb shares corners with 6 P. Through its 4 O, each P shares corners with 3 Cr and 1 Nb.", "No other structure of this formula was found to lie lower.", "The Cr ions lie on a symmetry axis and, by a rough count from the net moment, may have their d level partly filled, and no run started from a Jahn–Teller distortion that alternates from ion to ion. So r²SCAN+U could have missed a gap that needs such a distortion, or an order of the orbitals or charges.", "Occupations of the d shells' natural orbitals, out of 1 for each spin, with U = 1 eV on Cr: Cr1, majority 0.95, 0.64 × 2, 0.37 × 2 and minority 0.31 × 2, 0.19 × 2, 0.15; Cr2, majority 0.92 × 2, 0.46, 0.36 × 2 and minority 0.30 × 2, 0.19, 0.14 × 2; Cr3, majority 0.95 × 2, 0.44, 0.36 × 2 and minority 0.30 × 2, 0.18, 0.13 × 2.", "The electrons with a U may settle in several states, and this is the lowest that a search found in this cell.", "The band gap is direct, at a point near k = (0.37, 0.35, 0.03). Both edges of the gap belong to the majority spin. The conduction bands are as low at a point near k = (0.17, 0.38, 0.92), to within 0.01 eV. Here k is in the reciprocal axes of the conventional cell.", "In our tests on oxides of tetravalent or pentavalent Cr, so narrow a gap in r²SCAN with a U was typically a quarter of HSE06's. So it may be several times too narrow, though the only one that we could set against measurement was too wide."]}, "run_times": {"relaxation_and_ground_state": ["The learned potential PET-OMat, first guess at the structure, which DFT may not use (34 atoms): 13 s on 4 vCPUs (Intel Xeon).", "r²SCAN+U single point, 33 runs: from 13 s (34 atoms, 4×4×4 k-mesh, light settings) to 2.4 min (68 atoms, 32 k-points, spin-polarised, light settings) on 16 vCPUs (AMD EPYC), summing to 31 min.", "r²SCAN+U single point, 7 runs (34 atoms, 16 k-points, spin-polarised, light settings): 22 s to 2.0 min each on 4 vCPUs (AMD EPYC), summing to 7.0 min.", "r²SCAN+U search for the lowest filling of the orbitals, 3 runs (34 atoms, 9 k-points, spin-polarised, light settings): 39 s to 4.8 min each on 4 vCPUs (AMD EPYC), summing to 7.3 min.", "r²SCAN+U relaxation, 4 runs (spin-polarised): from 48 s (34 atoms, 50 k-points, 7 steps) to 1.9 min (34 atoms, 98 k-points, 9 steps) on 16 vCPUs (AMD EPYC), summing to 5.3 min.", "r²SCAN+U single point (34 atoms, 4×4×4 k-mesh, spin-polarised, light settings): 44 s on 16 vCPUs (AMD EPYC).", "r²SCAN+U single point with band energies, 3 runs (34 atoms, 6×6×6 k-mesh, spin-polarised): from 73 s (bands at 15 k-points) to 2.3 min (bands at 93 k-points) on 16 vCPUs (AMD EPYC), summing to 5.4 min.", "Together these used 12 vCPU-hours."]}}